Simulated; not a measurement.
{"film": "amorphous In–Ga–Zn oxide (In:Ga:Zn = 1:2:1)", "defect": "one added H", "method": "Plane-wave PAW DFT in VASP 6.6.1, with the potentials In_d, Ga_d_GW, Zn, O and H, at 450 eV, in a periodic amorphous cell of about 72 metal atoms, made self-consistent at the one k-point (¼, ¼, ¼). Each run begins with a rough one in PBEsol, which in a charged cell gives a BRMIX warning, as it starts from neutral atoms. Every run is a single point at a structure that r²SCAN relaxed in our DFT code, in a cell that a learned potential had quenched. A defect's structure is a minimum from a search about one site. It needn't be the lowest there, nor its charge the stable one. The cell has one defect for about 100 O, and a uniform background cancels any charge. Its O are matched to the perfect film's by the least movement, which also names any vacant site, and a distance from the defect is from the nearest of that site and its H. The O K edge is the absorption of X-rays by one O's 1s electron, in the dipole approximation, as the mean of three polarisations. The cell is made self-consistent, without spin, with a whole 1s electron or half of one taken from that O and from the cell, in the meta-GGA r²SCAN or LAK. With that density held, the empty levels are found at four special k-points. A line's energy is its level, plus the cost in total energy of the whole hole in the same functional, plus one constant for each method, which puts crystalline ZnO's highest peak at 537.6 eV, the median of seven published spectra, which span 1.1 eV. Lines are Gaussians, 1 eV wide at half height, and there are no vibrations or excitations of a second electron. Everything is for 528 to 548 eV. The edge is where the cross-section first reaches 0.25 Mb, the mean energy is weighted by it, and a peak is a maximum that stands out by 3% of the highest. An initial-state shift is the depth of r²SCAN's 1s level with no hole, less the mean in the perfect cell. For that, the levels of the half of the atoms that lie furthest from the defect are aligned with the perfect cell's. The O is the hydroxyl's, or at a vacancy the one within 4 Å whose level the vacancy changes most, up or down. It's compared with the O at the same site of the perfect film. A film's spectrum would be the mean over all its O. The initial-state shifts aren't corrected for the charged defect's periodic images or background. In, Ga and Zn count as bonded to O within 2.65, 2.35 and 2.5 Å, and to H within 2.45, 2.2 and 2.25, and H to O within 1.3.", "film's_making": "The film is modelled by 8 cubic, periodic and stoichiometric cells of 171 atoms, with no surface and no hydrogen of their own. A learned potential cooled each from a melt, at 10 K/ps from 1,900 to 700 K, at no pressure. r²SCAN relaxed the cells to zero pressure, though a cube keeps a shear stress of about 1 GPa, and aged them: it put a vacancy (neutral, and +2) or a proton at each O, or a hydride beside each metal atom, relaxed, undid that and relaxed again, and kept any form that was over 0.04 eV lower with no O–O or metal–metal bond. A wider search can still find lower ones. A sputtered or ALD film isn't made so, and its structure may differ.", "known_errors": "At three sites in r²SCAN with a whole hole, a 3×3×3 mesh in place of the four k-points changed the cross-section by 1% on average, and moved the edge and peaks by at most 0.1 eV, though a faint peak can come or go. No larger cell was tried, and no second code has repeated a spectrum.", "lab_check": "Six measured peaks of crystalline β-Ga₂O₃, In₂O₃ and Mg(OH)₂ were compared with our nearest ones. On the scale that we had fixed beforehand, from the highest peaks of ZnO and MgO, r²SCAN's with a whole hole were 1.0 eV off on average, or 30% of the peaks' spacing, which misses our bar of 15%. That matched different peaks of MgO, so after seeing the spectra we set the scale here on ZnO alone. On it the miss is 0.5 eV (15%) with a whole hole in either functional, which is no fresh test. Half a hole does as well on the oxides, but gives no separate first peak in the hydroxide. The heights weren't checked, and we found no measured spectrum of a film like these or of a defect.", "series": "O K edges: added H atoms in amorphous In–Ga–Zn oxide (In:Ga:Zn = 1:2:1)", "cell": {"name": "cell 8, site 113", "atoms_with_no_defect": "In18 Ga36 Zn18 O99", "side_Å": 12.93, "film's_density_g/cm³": 5.66}, "charge": "+1", "hydrogen_is": "a hydroxyl", "atoms_within_4_Å_of_the_defect_or_described_below,_by_their_numbers_in_this_cell,_xyz_in_Å": "H 171: 0.00 0.00 0.00; O 158: -0.01 0.43 0.89; O 113: 0.84 -0.38 -1.50; Ga 45: 1.74 0.80 1.42; O 77: -2.30 -0.82 -0.52; Ga 39: -2.31 -0.60 1.39; Ga 30: 0.35 1.10 -2.52; Zn 70: -0.82 2.31 1.34; Ga 44: 2.68 -0.51 -0.96; O 84: -1.20 -2.12 1.62; Zn 71: -1.32 -2.76 -0.15; O 75: -2.64 1.33 1.08; O 144: 3.01 0.96 0.06; O 132: -1.38 1.69 -2.38; In 2: -2.90 1.13 -1.11; O 92: 1.20 2.42 2.04; Zn 57: 1.06 -2.16 -2.45; O 139: 2.87 -1.98 0.17; O 148: 1.40 2.58 -2.10; O 101: 2.64 -0.35 2.49; O 123: -0.22 -3.35 -1.58; O 72: -0.88 3.82 0.16", "about_this_form": ["The film doesn't go back once this defect is undone, so its changes include a lasting rearrangement."], "O": "atom 158", "is": "a hydroxyl's O", "neighbours_(and_how_many_O_each_metal_has)": "Ga at 1.87 Å (4 O), Zn at 2.10 Å (5 O); H at 0.985 Å", "from_the_defect_Å": 0.98, "in_the_perfect_film": "Ga at 1.83 Å (4 O), Ga at 1.95 Å (6 O), Zn at 1.98 Å (5 O)", "moved_from_there_Å": 0.38, "initial-state_shift_in_r²SCAN_eV": 0.53, "of_which_the_change_from_the_perfect_film_eV": 1.26, "absorption_in_the_perfect_film": {"cross-section_in_Mb_at_every_0.5_eV_from_528_eV": {"r²SCAN, whole hole": "0.00 0.00 0.00 0.00 0.00 0.03 0.09 0.20 0.35 0.44 0.54 0.64 0.77 1.02 1.14 1.00 0.70 0.50 0.44 0.44 0.48 0.56 0.70 0.78 0.75 0.72 0.72 0.71 0.64 0.59 0.54 0.51 0.43 0.34 0.32 0.35 0.35 0.35 0.39 0.41 0.37", "r²SCAN, half a hole": "0.00 0.00 0.00 0.00 0.02 0.05 0.11 0.18 0.28 0.37 0.48 0.57 0.72 1.00 1.26 1.17 0.84 0.63 0.53 0.51 0.52 0.59 0.74 0.83 0.89 0.91 0.94 0.91 0.83 0.74 0.70 0.62 0.50 0.44 0.45 0.43 0.41 0.45 0.49 0.45 0.41", "LAK, whole hole": "0.00 0.00 0.00 0.00 0.01 0.04 0.11 0.23 0.36 0.45 0.55 0.63 0.76 0.99 1.10 0.97 0.67 0.47 0.42 0.42 0.47 0.53 0.66 0.74 0.71 0.69 0.70 0.71 0.66 0.60 0.53 0.49 0.41 0.34 0.32 0.34 0.33 0.34 0.39 0.40 0.35"}, "peaks_in_eV_(and_Mb)": {"r²SCAN, whole hole": "535.0 (1.14), 539.5 (0.78), 547.4 (0.42)", "r²SCAN, half a hole": "535.1 (1.28), 541.0 (0.94), 547.0 (0.49)", "LAK, whole hole": "535.0 (1.10), 539.5 (0.74), 547.3 (0.40)"}, "edge_eV": {"r²SCAN, whole hole": 531.66, "r²SCAN, half a hole": 531.85, "LAK, whole hole": 531.57}, "mean_energy_eV": {"r²SCAN, whole hole": 538.95, "r²SCAN, half a hole": 539.31, "LAK, whole hole": 538.9}}, "absorption_with_the_defect": {"cross-section_in_Mb_at_every_0.5_eV_from_528_eV": {"r²SCAN, whole hole": "0.00 0.00 0.00 0.00 0.00 0.00 0.00 0.00 0.01 0.04 0.12 0.24 0.37 0.50 0.66 0.84 1.02 1.10 1.11 1.16 1.14 1.05 1.03 1.04 0.89 0.69 0.62 0.59 0.50 0.47 0.48 0.48 0.46 0.42 0.41 0.41 0.36 0.31 0.30 0.33 0.36", "r²SCAN, half a hole": "0.00 0.00 0.00 0.00 0.00 0.00 0.00 0.01 0.02 0.06 0.11 0.19 0.27 0.36 0.50 0.70 0.91 1.09 1.09 0.90 0.73 0.69 0.82 1.10 1.25 1.13 1.08 1.01 0.84 0.72 0.70 0.68 0.60 0.56 0.57 0.52 0.42 0.37 0.37 0.40 0.43", "LAK, whole hole": "0.00 0.00 0.00 0.00 0.00 0.00 0.00 0.00 0.01 0.04 0.11 0.23 0.35 0.48 0.65 0.83 1.02 1.14 1.16 1.16 1.12 1.02 0.97 0.97 0.86 0.67 0.57 0.56 0.49 0.45 0.46 0.48 0.48 0.43 0.40 0.41 0.38 0.32 0.30 0.32 0.35"}, "peaks_in_eV_(and_Mb)": {"r²SCAN, whole hole": "537.6 (1.16)", "r²SCAN, half a hole": "536.7 (1.12), 539.9 (1.25)", "LAK, whole hole": "537.3 (1.17), 543.7 (0.49)"}, "edge_eV": {"r²SCAN, whole hole": 533.53, "r²SCAN, half a hole": 533.88, "LAK, whole hole": 533.6}, "mean_energy_eV": {"r²SCAN, whole hole": 539.54, "r²SCAN, half a hole": 540.25, "LAK, whole hole": 539.55}}, "change_from_the_perfect_film_eV": {"edge": {"r²SCAN, whole hole": 1.87, "r²SCAN, half a hole": 2.03, "LAK, whole hole": 2.02}, "mean energy": {"r²SCAN, whole hole": 0.59, "r²SCAN, half a hole": 0.94, "LAK, whole hole": 0.65}}, "run_times": ["r²SCAN ground state, with core levels and field gradients, in VASP, 2 runs (171 to 172 atoms): 720 to 905 s each on 16 vCPUs (AMD EPYC, Intel Xeon).", "r²SCAN single point with a core hole, and its absorption at that density, in VASP, 2 runs (171 to 172 atoms): 3,058 to 3,136 s each on 16 vCPUs (AMD EPYC, Intel Xeon).", "r²SCAN single point with half a core hole, and its absorption at that density, in VASP, 2 runs (171 to 172 atoms): 2,402 to 3,225 s each on 16 vCPUs (AMD EPYC).", "LAK single point with a core hole, and its absorption at that density, in VASP, 2 runs (171 to 172 atoms): 2,520 to 4,090 s each on 16 vCPUs (AMD EPYC).", "LAK ground state, with core levels and field gradients, in VASP, 2 runs (171 to 172 atoms): 687 to 942 s each on 16 vCPUs (AMD EPYC)."]}